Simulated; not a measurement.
{"formula": "InP3", "space_group": "R-3m", "property": "surface energy and work function", "of": {"face": "(0 1 -1 2)", "termination": "In, with P at 0.56 Å beneath it as cut"}, "method": {"name": "r²SCAN on a slab", "program": "dft", "known_error": "In our r²SCAN tests, work functions were 0.2 eV too low on average and up to 0.7 (37 faces of 16 crystals), and five elements' mean surface energies within 21% of measurement; compounds' are untested."}, "notes": ["The surface stress is rough: in our test on one face of a metal, it went from 0.8 to 1.9 N/m with the mesh and the thickness.", "The cut isn't flat, but goes round some atoms.", "The cut breaks 9.8 In–P (2.66 Å) bonds per nm², for the two new faces together.", "The slab is bare and stoichiometric. A learned potential (PET-OMat) chose its cut and starting positions, from which r²SCAN relaxed it. A reconstruction may have been missed, and no other thickness was tried."], "structure": {"cell": {"a": 7.487, "c": 10.077}, "sites": [["In", "6c", 0, 0, 0.2284], ["P", "18h", 0.1488, 0.8512, 0.553]], "relaxed_in": "r²SCAN", "starting_structure": "a measured one from the Crystallography Open Database", "slab": {"atoms": 24, "thickness_A": 11.9, "surface_cell": {"a": 5.47, "b": 7.49, "gamma": 90.0}}}, "values": {"surface_energy_J_per_m2": 0.77, "work_function_eV": 4.02, "tensile_surface_stress_averaged_over_directions_N_per_m": -0.7, "outer_atoms_move_out_from_slab_middle_A": {"In": -0.55}}, "ground_state": {"method": "r²SCAN", "program": "dft", "energy_above_hull_meV_per_atom": 54, "magnetic_order": "none"}, "notes_on_the_results": {"notes": ["Another cut of this face gives 0.85 J/m²."]}, "run_times": {"this_property": ["The learned potential PET-OMat, first guess at the structure, which DFT may not use (8 atoms): 9 s on 4 vCPUs (Intel Xeon).", "The learned potential PET-OMat, screening and relaxations of candidate slabs, 3 runs (at most 112 atoms): from 44 s (1 face) to 4.3 min (13 faces) on 16 vCPUs (AMD EPYC), summing to 6.2 min.", "r²SCAN relaxation in a fixed cell, 4 runs (cell with vacuum): from 15 s (32 atoms, 25 k-points, 5 steps) to 21 s (24 atoms, 35 k-points, 7 steps) on 16 vCPUs (AMD EPYC), summing to 76 s.", "r²SCAN single point, 6 runs: from 12 s (8 atoms, 1,280 k-points) to 25 s (8 atoms, 1,360 k-points) on 16 vCPUs, summing to 2.0 min.", "r²SCAN single point (8 atoms, 1,200 k-points): 29 s on 4 vCPUs (AMD EPYC).", "Together these used 2.6 vCPU-hours.", "These runs were for 4 cuts of its faces together."]}}